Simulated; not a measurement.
{"formula": "CaNpCl6", "space_group": "R-3", "property": "magnetic ground state among collinear orders", "method": {"name": "r²SCAN+rVV10", "program": "dft", "known_error": "On compounds of Ce, Yb and the actinides in our tests, it told rightly whether a magnet has a net moment or is an antiferromagnet in 29 of 41, and gave moments to 30 of 43 that have no magnetic order."}, "notes": ["The moments are spins alone, and a site's is that within a sphere whose radius is about 0.4 of its atom's shortest bond.", "The values with spin–orbit coupling rest on a further run, with no atom moved and the spins started along c. All the others leave it out. A small change in an actinide's spin doesn't show that the coupling matters little.", "A partly filled 5f shell has several states in r²SCAN, and a calculation can end in one that is up to 0.1 eV per atom above the lowest, with another gap and another ranking of the magnetic orders.", "The moments on neptunium are the spins alone, without the orbital moment, which opposes the spin and is usually as large or larger. The real moments on neptunium, and their order, may be quite different, or they may vanish.", "r²SCAN puts the filled 5f levels of neptunium too high and the empty ones too low, so the real gap may be much wider than r²SCAN's, as it was by 1.5 to 2 eV in our tests of three dioxides.", "With spin–orbit coupling a gap in r²SCAN+rVV10 is usually too narrow, so it needn't be nearer the real one than the gap without."], "caution": "Some of these results are doubtful; see the notes after them.", "values": {"magnetic_order": "ferromagnetic", "kind_of_order_is_decided_in_this_method": false, "net_moment_μB_per_formula_unit": 3.0, "magnetisation_T": 0.16, "site_moments_μB": {"Np": 2.86}, "with_spin_orbit": {"sizes_of_spin_moments_μB": {"Np": 2.72}, "net_spin_moment_μB_per_formula_unit": 2.87}, "without_it_on_the_same_k_points": {"sizes_of_spin_moments_μB": {"Np": 2.86}, "net_spin_moment_μB_per_formula_unit": 3.0}, "list_of_orders": [{"order": "spins opposed in 2/3 of the Np–Np pairs at 6.50 Å and 1/3 at 7.19 Å", "energy_meV_per_magnetic_atom": -0.1}, {"order": "spins opposed in 2/3 of the Np–Np pairs at 6.50 Å and 2/3 at 7.19 Å", "energy_meV_per_magnetic_atom": 0.0}, {"order": "spins opposed in none of the Np–Np pairs at 6.50 Å and all at 7.19 Å", "energy_meV_per_magnetic_atom": 0.0}, {"order": "parallel spins", "energy_meV_per_magnetic_atom": 0}]}, "structure": {"cell": {"a": 6.505, "c": 18.397}, "sites": [["Ca", "3a", 0, 0, 0], ["Np", "3b", 0, 0, 0.5], ["Cl", "18f", 0.0115, 0.3328, 0.2485]], "relaxed_in": "r²SCAN+rVV10", "starting_structure": "a calculated one from the Alexandria database"}, "ground_state": {"method": "r²SCAN+rVV10", "program": "dft", "energy_above_hull_meV_per_atom": 0}, "notes_on_the_results": {"notes": ["By their coarse meshes of k-points, the list's energies can be several meV off.", "The lowest orders that were compared lie within 1 meV per magnetic atom of each other, so in this method the crystal would order only below about 10 K, if at all, unless other pairs of spins couple more strongly.", "The magnetic order is undecided, since the lowest states are too close to rank with confidence. One of them has opposed spins and no net moment, and the values are for another.", "This is the lowest state found from five collinear starts. The list's distances and energies, per Np, are from rougher runs with fewer k-points, on the structure relaxed from parallel spins. With the full k-points, and relaxed only where that promised a gain, the best other state lies 0.1 meV per Np higher. The gap depends on the order: in r²SCAN+rVV10 and on the same k-points, another state, with opposed spins and no net moment, has a gap that is 0.06 eV wider. In the rougher runs, an opposed order at 0.0 meV per Np has a gap in r²SCAN+rVV10 that is 0.11 eV wider than parallel spins'. The list leaves out the state without moments, which lies at +2561."]}}